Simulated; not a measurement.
{"material": "amorphous Ba₀.₆Ti₀.₄O₁.₄ on GaN", "family": "amorphous insulators on GaN and silicon carbide", "design": {"channel": "GaN", "host": "Ba", "guest": "Ti", "share": 0.4, "nitrogen": 0}, "what": "one cell of amorphous Ba₀.₆Ti₀.₄O₁.₄", "formula": "Ba24Ti16O56", "method": "Quenched from the melt with the learned potential PET-MAD, which also gave the vibrations, and relaxed with its cell in r²SCAN (our DFT code). The gap with vibrations is from one snapshot, so its difference from the gap at rest is noisy. A gap is at Γ. It passes over one filled level for every 20 anions, and up to as many empty ones that are spread over fewer than ten atoms. The optical permittivity is from r²SCAN in VASP.", "check_against_measurements": {"summary": "Barriers for holes were compared with 18 photoemission values from three groups, mostly of simple oxides on GaN. A change of insulator within one group's values was 0.63 eV off, against 1.03 eV for predicting no change, but among the metal oxides alone it was hardly better than predicting no change. Barriers for electrons failed the same check (1.6 eV off, no better than no change), and oxynitrides, the interface's own dipole and the other properties are unchecked.", "properties": {"barrier for holes": {"bar": "missed, with an error in a change of 0.63 eV, where 0.5 was allowed and predicting no change gives 1.03", "least_change_taken_as_resolved": "0.65 eV"}}, "failed": {"barrier for electrons": "an error in a change of 1.63 eV, against a bar of 0.50 and 1.60 for predicting no change"}}, "known_limit": "Against 12 measured cases on GaN and SiC, ten of this method's conduction edges were within about 0.8 eV, as often high as low. MgO's was about 3 eV too low, and that of an oxide of Al and Ti 1.5 eV too high. So a change in the barrier for electrons between insulators was no better than predicting none.", "caveats": ["By our own rule, a cell is partly crystallised if its cations' strongest Bragg peak is over half a perfect crystal's. Glassy ones have 0.15 to 0.4 of it, and some lie between.", "The hybrid's gaps of these glasses can miss those of real films by about 2 eV either way. Silica's is 9.9 eV against a measured 8.9 (Afanas'ev and Stesmans, 2000), and MgO's barriers on GaN are 2.3 eV for holes and 0.1 for electrons, against a measured 1.2 and 2.8 (Supardan and colleagues, 2019)."], "quench_ps": 14.1, "partly_crystallised": false, "density_g_cm3": 4.415, "optical_permittivity_zz": 3.328, "gap_ev": {"r2scan": 3.8, "hse06": 4.736, "dielectric_dependent_pbe0": 5.889, "dielectric_dependent_pbe0_with_vibrations": 5.791}, "cations": {"Ba": {"anions_around": 5.958, "median_bond_angstrom": 2.748}, "Ti": {"anions_around": 4.0, "median_bond_angstrom": 1.806}}, "largest_force_left_ev_angstrom": 0.028, "structure_from_learned_potential": {"lattice_angstrom": [[12.336, 0.0, 0.0], [0.0, 12.336, 0.0], [0.0, 0.0, 12.336]], "sites_fractional": [["O", 0.3043, 0.469, 0.5006], ["O", 0.1625, 0.303, 0.9282], ["Ba", 0.353, 0.1535, 0.3333], ["Ba", 0.4203, 0.6412, 0.6315], ["O", 0.1332, 0.2003, 0.7049], ["Ti", 0.0261, 0.5297, 0.1164], ["Ti", 0.6172, 0.7156, 0.1905], ["O", 0.0207, 0.0561, 0.9922], ["Ba", 0.7019, 0.4908, 0.6975], ["Ba", 0.7218, 0.8473, 0.7123], ["O", 0.6528, 0.8872, 0.4777], ["Ti", 0.9358, 0.0639, 0.1137], ["O", 0.4759, 0.6959, 0.1851], ["Ba", 0.1629, 0.2893, 0.1306], ["Ti", 0.0775, 0.1204, 0.3327], ["O", 0.8024, 0.1673, 0.4389], ["Ba", 0.8489, 0.3271, 0.2138], ["O", 0.3056, 0.8665, 0.7008], ["O", 0.0939, 0.9137, 0.7901], ["O", 0.6645, 0.6447, 0.0605], ["Ti", 0.2068, 0.8109, 0.7889], ["O", 0.168, 0.5045, 0.1525], ["Ti", 0.6266, 0.6699, 0.9093], ["Ba", 0.3662, 0.8465, 0.0964], ["Ti", 0.9343, 0.8253, 0.5436], ["O", 0.4083, 0.2466, 0.5363], ["Ba", 0.9454, 0.1353, 0.5958], ["O", 0.4502, 0.0263, 0.0209], ["O", 0.6285, 0.6803, 0.5813], ["O", 0.044, 0.4668, 0.7795], ["Ti", 0.7662, 0.2962, 0.4974], ["O", 0.9797, 0.3948, 0.071], ["Ba", 0.2028, 0.0132, 0.5942], ["Ba", 0.3234, 0.5893, 0.3143], ["Ti", 0.3905, 0.871, 0.3696], ["Ti", 0.4228, 0.3883, 0.5004], ["O", 0.7137, 0.3863, 0.3849], ["Ba", 0.1206, 0.3944, 0.5825], ["O", 0.6658, 0.8506, 0.1695], ["O", 0.575, 0.7997, 0.8735], ["Ti", 0.1473, 0.691, 0.567], ["Ba", 0.717, 0.1433, 0.8666], ["Ba", 0.9523, 0.318, 0.8722], ["Ba", 0.2048, 0.5172, 0.8896], ["O", 0.1801, 0.0495, 0.2626], ["O", 0.3372, 0.1543, 0.853], ["O", 0.9864, 0.1675, 0.2151], ["O", 0.5085, 0.451, 0.6017], ["O", 0.9112, 0.0931, 0.7947], ["O", 0.5485, 0.5618, 0.8488], ["O", 0.4582, 0.9531, 0.2715], ["O", 0.9313, 0.9339, 0.1786], ["O", 0.143, 0.2268, 0.4043], ["O", 0.8624, 0.9448, 0.5815], ["Ba", 0.6022, 0.0596, 0.1602], ["Ba", 0.8045, 0.9686, 0.3575], ["O", 0.9334, 0.5614, 0.2257], ["O", 0.2868, 0.8067, 0.2861], ["Ti", 0.4088, 0.1637, 0.9911], ["O", 0.8757, 0.7184, 0.6206], ["O", 0.1763, 0.6756, 0.7211], ["O", 0.2939, 0.3675, 0.7573], ["O", 0.674, 0.6809, 0.3301], ["Ti", 0.2261, 0.2506, 0.8084], ["Ti", 0.9802, 0.9853, 0.8641], ["O", 0.5933, 0.0508, 0.7303], ["O", 0.4685, 0.753, 0.4326], ["O", 0.532, 0.2295, 0.9519], ["O", 0.8856, 0.36, 0.5511], ["O", 0.8032, 0.1158, 0.0862], ["O", 0.7338, 0.3511, 0.8543], ["O", 0.2694, 0.7843, 0.9135], ["O", 0.353, 0.977, 0.4638], ["O", 0.3578, 0.2207, 0.1136], ["O", 0.0609, 0.5907, 0.512], ["Ba", 0.8557, 0.7646, 0.0651], ["Ba", 0.6073, 0.4178, 0.9976], ["O", 0.0217, 0.0223, 0.4259], ["O", 0.0149, 0.6303, 0.0089], ["O", 0.9068, 0.7934, 0.4036], ["Ba", 0.0899, 0.8516, 0.3091], ["O", 0.5714, 0.1877, 0.3342], ["Ba", 0.9604, 0.6495, 0.8002], ["Ba", 0.4487, 0.9508, 0.8226], ["Ti", 0.5926, 0.3289, 0.3118], ["Ba", 0.4957, 0.281, 0.7352], ["O", 0.7537, 0.6598, 0.8397], ["O", 0.465, 0.3996, 0.3503], ["O", 0.8823, 0.8841, 0.8922], ["O", 0.0874, 0.8297, 0.5517], ["Ba", 0.8647, 0.5834, 0.4194], ["O", 0.6434, 0.3324, 0.1781], ["O", 0.6719, 0.2703, 0.604], ["Ti", 0.6147, 0.7497, 0.4547], ["Ba", 0.5749, 0.0822, 0.5305], ["O", 0.266, 0.6956, 0.4934]]}, "structure_after_r2scan": {"lattice_angstrom": [[12.805, -0.28, -0.333], [-0.28, 11.822, -0.265], [-0.333, -0.265, 12.34]], "sites_fractional": [["O", 0.3167, 0.4664, 0.5113], ["O", 0.1674, 0.3195, 0.9305], ["Ba", 0.3599, 0.1493, 0.3238], ["Ba", 0.4423, 0.6343, 0.6281], ["O", 0.1395, 0.213, 0.7042], ["Ti", 0.0144, 0.5269, 0.1269], ["Ti", 0.5972, 0.7301, 0.1647], ["O", 0.0101, 0.0761, 0.996], ["Ba", 0.7179, 0.4663, 0.6889], ["Ba", 0.721, 0.8363, 0.6889], ["O", 0.6505, 0.8787, 0.4656], ["Ti", 0.9315, 0.0666, 0.1173], ["O", 0.4612, 0.7287, 0.1527], ["Ba", 0.1607, 0.2887, 0.1262], ["Ti", 0.0911, 0.1162, 0.3289], ["O", 0.823, 0.1729, 0.4138], ["Ba", 0.8517, 0.3182, 0.2304], ["O", 0.273, 0.9184, 0.73], ["O", 0.0566, 0.8861, 0.8203], ["O", 0.6414, 0.6519, 0.0362], ["Ti", 0.1892, 0.8284, 0.7992], ["O", 0.1554, 0.5138, 0.1613], ["Ti", 0.6175, 0.6486, 0.8807], ["Ba", 0.3208, 0.8739, 0.1108], ["Ti", 0.9458, 0.8308, 0.5456], ["O", 0.4006, 0.2306, 0.5459], ["Ba", 0.9564, 0.1423, 0.5905], ["O", 0.4426, 0.0265, 0.0218], ["O", 0.6444, 0.6612, 0.551], ["O", 0.0499, 0.4814, 0.7841], ["Ti", 0.7726, 0.2879, 0.4924], ["O", 0.9734, 0.3836, 0.0753], ["Ba", 0.2244, 0.0461, 0.5766], ["Ba", 0.2998, 0.5816, 0.3315], ["Ti", 0.3924, 0.8625, 0.3749], ["Ti", 0.4229, 0.3737, 0.5024], ["O", 0.713, 0.3928, 0.3989], ["Ba", 0.1341, 0.4136, 0.5972], ["O", 0.6669, 0.8654, 0.1578], ["O", 0.5477, 0.7494, 0.8038], ["Ti", 0.1584, 0.7082, 0.5687], ["Ba", 0.7235, 0.1283, 0.8619], ["Ba", 0.9612, 0.319, 0.8705], ["Ba", 0.2064, 0.543, 0.9036], ["O", 0.181, 0.0348, 0.2552], ["O", 0.3399, 0.1718, 0.8569], ["O", 0.997, 0.1714, 0.2195], ["O", 0.5197, 0.437, 0.5985], ["O", 0.9165, 0.101, 0.7868], ["O", 0.5658, 0.5103, 0.8368], ["O", 0.448, 0.9531, 0.2771], ["O", 0.9297, 0.9309, 0.177], ["O", 0.1686, 0.2249, 0.4014], ["O", 0.8677, 0.9476, 0.5764], ["Ba", 0.6016, 0.07, 0.1628], ["Ba", 0.8027, 0.9568, 0.3515], ["O", 0.931, 0.5409, 0.2405], ["O", 0.277, 0.7987, 0.3003], ["Ti", 0.4137, 0.1714, 0.9947], ["O", 0.8931, 0.7161, 0.619], ["O", 0.1682, 0.688, 0.7215], ["O", 0.2955, 0.3909, 0.7686], ["O", 0.654, 0.6783, 0.2976], ["Ti", 0.2307, 0.266, 0.8146], ["Ti", 0.9631, 0.9925, 0.87], ["O", 0.5974, 0.019, 0.7328], ["O", 0.4666, 0.7329, 0.4207], ["O", 0.5396, 0.2327, 0.9614], ["O", 0.885, 0.3689, 0.5536], ["O", 0.8038, 0.1205, 0.1009], ["O", 0.7549, 0.3415, 0.8522], ["O", 0.2577, 0.7871, 0.9178], ["O", 0.3718, 0.9711, 0.4765], ["O", 0.3567, 0.226, 0.1139], ["O", 0.0823, 0.5995, 0.493], ["Ba", 0.8325, 0.7686, 0.0531], ["Ba", 0.6603, 0.4145, 0.0078], ["O", 0.0335, 0.0241, 0.4235], ["O", 0.9906, 0.6339, 0.0264], ["O", 0.9102, 0.7889, 0.406], ["Ba", 0.0796, 0.834, 0.3061], ["O", 0.5782, 0.1856, 0.3503], ["Ba", 0.9609, 0.6598, 0.8091], ["Ba", 0.4511, 0.9319, 0.8289], ["Ti", 0.5931, 0.3304, 0.3206], ["Ba", 0.4883, 0.3004, 0.7552], ["O", 0.7487, 0.6567, 0.8351], ["O", 0.4604, 0.382, 0.3551], ["O", 0.8476, 0.9148, 0.9003], ["O", 0.0948, 0.8462, 0.5524], ["Ba", 0.8683, 0.5753, 0.4337], ["O", 0.6401, 0.32, 0.1885], ["O", 0.6933, 0.2466, 0.6002], ["Ti", 0.6103, 0.7342, 0.4316], ["Ba", 0.5656, 0.0706, 0.5368], ["O", 0.2826, 0.7128, 0.5189]]}, "run_times": ["r²SCAN and HSE06 on the channel's crystal in our DFT code (4 atoms): 11 s on 16 vCPUs (Intel Xeon).", "melt, quench and vibrations of the glass with PET-MAD, 6 runs (96 atoms): 1,860 to 1,978 s each on 4 vCPUs (AMD EPYC).", "r²SCAN relaxation of the glass in our DFT code, 6 runs (96 atoms): 281 to 970 s each on 16 vCPUs (AMD EPYC, Intel Xeon).", "levels of the glass in our DFT code, once with HSE06 and twice with dielectric-dependent PBE0, 6 runs (96 atoms): 340 to 769 s each on 16 vCPUs (AMD EPYC, Intel Xeon).", "melt and quench of the insulator on the channel with PET-MAD, 10 runs (278 atoms): 616 to 1,080 s each on 16 vCPUs (AMD EPYC, Intel Xeon).", "r²SCAN relaxation of the stack in our DFT code, 10 runs (368 atoms): 624 to 1,357 s each on 16 vCPUs (Intel Xeon)."]}